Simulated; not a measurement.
{"material": "amorphous SiO₂/largely crystalline HfO₂ with an oxide layer of 75% Sn and 25% Ge", "family": "dipole layers between amorphous silica and largely crystalline hafnia", "design": {"dopant": "Sn", "codopant": "Ge", "share": 25}, "added_cations_1e14_per_cm2": {"Ge": 1.81, "Sn": 5.44}, "method": "Learned potentials made this structure. NEP89 quenched the two films, and PET-MAD relaxed them, and then, with every mass set to 25 u, melted the middle of the stack at 5000 K, held it at 3200 K for 4.5 ps, cooled it to 1400 K in 9 ps and then to 100 K, and relaxed it. r²SCAN at 500 eV (PAW, Γ point, dipole correction) then relaxed it for up to 12 steps, towards 0.12 eV/Å. Atoms tagged 0 stayed where the potentials put them, and those tagged 2 moved as one body. The undoped stacks' and crystalline oxides' values were calculated beforehand in the DFT code, with the same PAW files. A threshold shift is the vacuum step of a blank, which is the same stack with a layer of HfO₂, less this stack's.", "check_against_measurements": "This method missed its check: for six elements, differences between mean shifts were 0.32 V off, where 0.25 was allowed and predicting no change gives 0.44. That supports a large change's direction, and not its size. The other quantities are unchecked. No measured shift was compared for Ge. No measured shift was compared for Sn.", "limits": "There is no silicon channel, gate metal or fixed charge, and the layer was put at the interface by hand. The potentials have no explicit long-range electrostatics. PET-MAD's energies favour large dipoles more than r²SCAN's do, so it probably exaggerates differences between layers. The slab's free faces can set its gap. The melt's height is fixed by an assumed volume for each oxide, which the added thickness mostly repeats.", "note": "This is one small glass. Its step scatters from glass to glass by 0.6 to 1.2 V, depending on the layer, so only the mean of many is a prediction. A state's shares are as the DFT code divides it among the atoms, and another division would give other shares.", "zero_of_the_shifts": "The blank only adds HfO₂ to HfO₂, which should shift nothing, yet its vacuum step lies 0.26 ± 0.05 V from that of the stack with no layer, for an unknown cause. So the zero of these shifts is unsure by about that much, and those from the blank were mostly more negative than the measured ones.", "threshold_shift_of_all_cells_V": {"mean": 0.03, "standard_error": 0.074, "cells": 123, "mean_from_the_stack_with_no_layer": 0.295}, "r2SCAN": {"vacuum_step_hafnia_less_silica_eV": -2.136, "slab_gap_eV": 2.606, "highest_filled_state_shares": {"O": 0.96, "Si": 0.03, "Hf": 0.0, "Sn": 0.01, "Ge": 0.0}, "lowest_empty_state_shares": {"O": 0.54, "Si": 0.01, "Hf": 0.04, "Sn": 0.4, "Ge": 0.01}, "threshold_shift_V": 0.543, "largest_force_left_eV_per_angstrom": 0.068, "dopants": {"Ge": {"effective_coordination_number": 3.9, "oxygen_bond_angstrom": 1.764, "share_of_its_oxygens_on_Si": 0.12, "share_of_its_oxygens_on_Hf": 0.75}, "Sn": {"effective_coordination_number": 4.78, "oxygen_bond_angstrom": 2.029, "share_of_its_oxygens_on_Si": 0.32, "share_of_its_oxygens_on_Hf": 0.59}}, "Si_O_Si_bridges": 44, "oxygens_on_one_Si": 8, "O_O_bonds": 0}, "structure_from_the_learned_potentials": {"cell_angstrom": [10.5, 10.5, 29.0], "elements": "O O O Si O O Si O O Si Si Si O O Si Si O Si O Si O Si Si Si O O Si O Si O O O Si Si O O Si O O Si O O Si O O O O O O O O O O Si O Si Si O O Si O O O O O O O O Si O O O O O O O Hf Hf Hf Hf Hf Hf O Hf O Hf O O O O Hf O Hf O O O Hf O O Hf O O O O O O Hf Hf O O O O Hf Hf O O O O O O O O O O Hf O O O O O Hf Hf Hf Hf O Hf O Hf O O O O O Hf Sn Sn O O Sn Sn O O O O Sn Sn O O Ge O O O O O O Ge O O", "tags": "100100001000001110111101111100100010100001000010111100110001100001110101211222212111111212221122221122111111212121212111212221212211222212121221111111111111111111111111", "positions_angstrom": [[9.244, 2.556, 13.317], [1.394, 6.51, 7.292], [8.62, 4.161, 5.034], [0.546, 6.546, 11.043], [8.257, 10.079, 8.574], [5.277, 7.773, 5.506], [3.845, 8.242, 6.074], [9.301, 0.424, 6.473], [5.128, 8.561, 9.798], [4.896, 7.31, 8.785], [1.675, 0.043, 8.66], [8.517, 4.153, 8.162], [9.757, 8.275, 7.206], [2.667, 0.768, 7.623], [8.452, 10.342, 10.193], [6.979, 2.518, 10.934], [5.71, 2.271, 11.873], [6.628, 7.547, 6.36], [4.338, 6.072, 9.704], [0.003, 2.877, 12.33], [4.121, 1.942, 9.8], [4.918, 7.257, 13.225], [4.367, 3.67, 6.077], [5.883, 8.99, 11.173], [9.98, 10.034, 10.712], [10.003, 3.429, 10.885], [8.878, 4.591, 10.905], [1.611, 9.578, 12.377], [2.022, 5.938, 5.909], [6.277, 7.185, 7.927], [7.438, 9.319, 10.878], [3.202, 4.806, 5.943], [3.911, 0.792, 6.612], [8.727, 9.536, 7.124], [6.495, 2.772, 9.386], [3.847, 7.892, 7.678], [0.893, 0.084, 11.332], [3.892, 2.138, 5.654], [4.679, 3.568, 7.666], [0.535, 7.675, 8.012], [0.061, 2.708, 6.203], [3.272, 1.564, 12.454], [7.195, 4.681, 5.705], [7.486, 8.92, 6.292], [1.434, 8.998, 8.256], [0.747, 5.16, 5.192], [8.424, 7.235, 18.337], [3.81, 9.864, 5.832], [0.189, 7.24, 9.6], [8.049, 1.312, 10.773], [5.994, 7.68, 12.103], [0.679, 1.47, 12.072], [7.202, 4.192, 7.243], [10.064, 4.243, 5.854], [6.496, 9.003, 15.491], [3.514, 5.514, 11.034], [5.148, 2.332, 8.595], [7.341, 6.294, 5.644], [0.371, 0.977, 8.459], [4.152, 2.378, 11.384], [2.04, 0.157, 10.199], [2.702, 7.331, 5.32], [9.688, 4.899, 7.305], [8.979, 2.593, 8.279], [5.714, 4.137, 5.227], [1.922, 5.754, 10.739], [3.737, 3.952, 11.283], [8.38, 5.044, 9.458], [9.943, 1.676, 7.327], [3.886, 6.245, 12.441], [5.21, 1.019, 7.608], [9.626, 5.865, 11.54], [9.966, 0.844, 23.966], [4.795, 8.736, 18.782], [4.863, 5.571, 18.996], [1.217, 3.237, 21.95], [2.97, 4.654, 22.431], [1.217, 1.992, 23.538], [8.223, 7.236, 23.541], [10.235, 7.41, 17.232], [6.469, 4.655, 22.43], [7.844, 2.865, 19.861], [0.586, 5.624, 17.518], [8.023, 8.674, 19.768], [3.046, 9.812, 20.384], [1.348, 8.793, 19.779], [0.102, 7.267, 19.367], [8.228, 8.486, 21.958], [2.173, 4.733, 15.36], [1.219, 5.765, 22.15], [9.97, 9.9, 22.444], [1.22, 8.486, 21.957], [1.483, 2.32, 20.048], [1.213, 0.516, 18.748], [9.973, 8.533, 23.92], [2.968, 8.535, 23.914], [8.218, 1.989, 23.536], [2.966, 3.287, 23.906], [2.556, 7.065, 20.024], [8.298, 9.804, 15.661], [9.967, 3.285, 23.911], [4.718, 0.516, 22.147], [8.111, 10.01, 18.068], [9.906, 9.63, 20.227], [6.672, 7.146, 20.149], [6.498, 4.35, 20.348], [4.584, 7.301, 20.015], [1.075, 3.726, 16.617], [4.72, 5.769, 22.142], [6.339, 6.209, 16.878], [6.466, 3.286, 23.902], [9.45, 9.668, 14.055], [2.966, 9.903, 22.44], [4.728, 0.128, 19.46], [2.973, 6.092, 23.959], [10.137, 4.604, 20.387], [8.22, 0.513, 22.151], [1.416, 3.546, 18.571], [8.597, 7.594, 15.805], [3.398, 1.837, 19.863], [2.968, 0.846, 23.962], [6.078, 1.901, 19.524], [1.216, 0.514, 22.153], [4.716, 3.242, 21.947], [6.468, 9.904, 22.439], [9.703, 1.93, 19.754], [6.47, 6.092, 23.958], [9.965, 4.398, 15.36], [8.224, 3.237, 21.949], [8.221, 5.766, 22.147], [1.146, 5.515, 19.537], [4.633, 3.537, 19.529], [4.717, 1.992, 23.532], [4.721, 7.239, 23.537], [9.969, 6.09, 23.963], [9.97, 4.652, 22.435], [10.263, 9.844, 16.676], [1.22, 7.237, 23.542], [7.991, 4.005, 18.299], [6.471, 8.534, 23.911], [4.027, 8.464, 13.849], [4.719, 8.491, 21.955], [6.466, 0.846, 23.96], [7.008, 5.747, 18.636], [3.844, 10.447, 13.498], [0.71, 8.816, 13.95], [0.672, 7.264, 15.244], [2.118, 9.993, 14.898], [1.932, 10.336, 16.856], [0.874, 5.547, 14.136], [2.827, 4.356, 20.363], [0.985, 3.997, 12.939], [6.503, 9.901, 20.357], [4.61, 1.186, 14.961], [8.935, 2.683, 15.214], [9.736, 0.642, 18.23], [10.081, 2.177, 16.804], [2.212, 1.93, 16.348], [4.023, 1.818, 16.458], [3.886, 0.332, 17.515], [1.587, 8.544, 17.742], [7.585, 3.901, 11.57], [5.094, 10.152, 11.94], [4.537, 3.104, 17.51], [7.743, 1.243, 15.618], [6.782, 7.279, 15.621], [5.856, 6.51, 14.335], [0.859, 7.08, 12.65]]}, "structure_after_r2SCAN": {"cell_angstrom": [10.5, 10.5, 29.0], "elements": "O O O Si O O Si O O Si Si Si O O Si Si O Si O Si O Si Si Si O O Si O Si O O O Si Si O O Si O O Si O O Si O O O O O O O O O O Si O Si Si O O Si O O O O O O O O Si O O O O O O O Hf Hf Hf Hf Hf Hf O Hf O Hf O O O O Hf O Hf O O O Hf O O Hf O O O O O O Hf Hf O O O O Hf Hf O O O O O O O O O O Hf O O O O O Hf Hf Hf Hf O Hf O Hf O O O O O Hf Sn Sn O O Sn Sn O O O O Sn Sn O O Ge O O O O O O Ge O O", "tags": "100100001000001110111101111100100010100001000010111100110001100001110101211222212111111212221122221122111111212121212111212221212211222212121221111111111111111111111111", "positions_angstrom": [[9.227, 2.478, 13.291], [1.394, 6.51, 7.292], [8.62, 4.161, 5.034], [0.564, 6.455, 10.998], [8.257, 10.079, 8.574], [5.277, 7.773, 5.506], [3.845, 8.242, 6.074], [9.301, 0.424, 6.473], [5.126, 8.542, 9.814], [4.896, 7.31, 8.785], [1.675, 0.043, 8.66], [8.517, 4.153, 8.162], [9.757, 8.275, 7.206], [2.667, 0.768, 7.623], [8.469, 10.274, 10.192], [6.978, 2.449, 10.931], [5.705, 2.213, 11.864], [6.628, 7.547, 6.36], [4.345, 6.05, 9.682], [-0.012, 2.771, 12.301], [4.118, 1.92, 9.787], [4.932, 7.144, 13.173], [4.367, 3.67, 6.077], [5.946, 8.896, 11.168], [10.003, 9.971, 10.69], [9.991, 3.329, 10.857], [8.883, 4.512, 10.899], [1.656, 9.479, 12.327], [2.022, 5.938, 5.909], [6.277, 7.185, 7.927], [7.501, 9.192, 10.86], [3.202, 4.806, 5.943], [3.911, 0.792, 6.612], [8.727, 9.536, 7.124], [6.502, 2.735, 9.39], [3.847, 7.892, 7.678], [0.913, 0.006, 11.317], [3.892, 2.138, 5.654], [4.679, 3.568, 7.666], [0.535, 7.675, 8.012], [0.061, 2.708, 6.203], [3.285, 1.458, 12.413], [7.195, 4.681, 5.705], [7.486, 8.92, 6.292], [1.434, 8.998, 8.256], [0.747, 5.16, 5.192], [8.516, 6.988, 18.246], [3.81, 9.864, 5.832], [0.196, 7.209, 9.596], [8.025, 1.223, 10.788], [6.02, 7.557, 12.06], [0.674, 1.363, 12.102], [7.202, 4.192, 7.243], [10.064, 4.243, 5.854], [6.559, 8.762, 15.518], [3.512, 5.45, 10.981], [5.148, 2.332, 8.595], [7.341, 6.294, 5.644], [0.371, 0.977, 8.459], [4.154, 2.326, 11.373], [2.057, 0.141, 10.194], [2.702, 7.331, 5.32], [9.688, 4.899, 7.305], [8.979, 2.593, 8.279], [5.714, 4.137, 5.227], [1.92, 5.649, 10.66], [3.749, 3.9, 11.283], [8.37, 5.013, 9.475], [9.943, 1.676, 7.327], [3.849, 6.19, 12.395], [5.21, 1.019, 7.608], [9.661, 5.771, 11.527], [10.067, 0.57, 23.871], [4.904, 8.486, 18.679], [4.973, 5.322, 18.896], [1.318, 2.964, 21.855], [3.07, 4.381, 22.337], [1.318, 1.718, 23.443], [8.323, 6.963, 23.446], [10.33, 7.178, 17.133], [6.57, 4.382, 22.336], [7.939, 2.606, 19.76], [0.7, 5.394, 17.424], [8.108, 8.417, 19.671], [3.156, 9.539, 20.289], [1.456, 8.522, 19.688], [0.198, 7.016, 19.271], [8.329, 8.212, 21.864], [2.278, 4.516, 15.282], [1.319, 5.491, 22.056], [10.07, 9.627, 22.349], [1.321, 8.213, 21.863], [1.577, 2.08, 19.945], [1.317, 0.279, 18.668], [10.073, 8.259, 23.826], [3.069, 8.261, 23.819], [8.319, 1.716, 23.441], [3.067, 3.014, 23.812], [2.655, 6.803, 19.924], [8.349, 9.59, 15.637], [10.068, 3.012, 23.817], [4.818, 0.243, 22.053], [8.177, 9.794, 17.991], [10.0, 9.381, 20.117], [6.762, 6.896, 20.05], [6.613, 4.095, 20.256], [4.682, 7.054, 19.916], [1.165, 3.496, 16.524], [4.821, 5.495, 22.048], [6.502, 5.868, 16.736], [6.566, 3.012, 23.807], [9.511, 9.487, 14.03], [3.067, 9.629, 22.346], [4.828, -0.121, 19.366], [3.074, 5.818, 23.865], [10.246, 4.336, 20.289], [8.321, 0.239, 22.057], [1.532, 3.305, 18.469], [8.679, 7.347, 15.706], [3.493, 1.582, 19.772], [3.068, 0.573, 23.868], [6.172, 1.652, 19.428], [1.317, 0.241, 22.058], [4.816, 2.969, 21.853], [6.568, 9.63, 22.345], [9.806, 1.687, 19.67], [6.57, 5.819, 23.864], [10.052, 4.192, 15.32], [8.325, 2.964, 21.855], [8.321, 5.492, 22.053], [1.245, 5.261, 19.433], [4.728, 3.289, 19.443], [4.817, 1.719, 23.437], [4.822, 6.965, 23.443], [10.07, 5.817, 23.869], [10.07, 4.379, 22.341], [10.337, 9.553, 16.646], [1.321, 6.964, 23.448], [8.082, 3.738, 18.196], [6.572, 8.261, 23.817], [4.072, 8.365, 13.805], [4.82, 8.217, 21.861], [6.566, 0.572, 23.866], [7.11, 5.49, 18.531], [3.878, 10.332, 13.419], [0.765, 8.652, 13.876], [0.787, 7.084, 15.18], [2.152, 9.82, 14.838], [2.039, 10.096, 16.794], [0.998, 5.384, 14.086], [2.925, 4.098, 20.27], [1.01, 3.882, 12.864], [6.598, 9.646, 20.272], [4.698, 1.011, 14.878], [8.982, 2.494, 15.203], [9.838, 0.378, 18.169], [10.171, 1.928, 16.742], [2.3, 1.696, 16.277], [4.105, 1.603, 16.383], [3.987, 0.104, 17.426], [1.721, 8.296, 17.66], [7.597, 3.826, 11.574], [5.228, 10.075, 11.976], [4.627, 2.877, 17.436], [7.811, 1.029, 15.584], [6.863, 7.037, 15.534], [5.852, 6.353, 14.266], [0.919, 6.961, 12.603]]}, "run_times": ["melt and quench of 2 cells with the learned potential PET-MAD, 64 runs (168 atoms): 3,478 to 8,667 s each on 4 vCPUs (AMD EPYC).", "r²SCAN relaxation, 128 runs (168 atoms): 98 to 833 s each on 16 vCPUs (AMD EPYC, Intel Xeon).", "HSE06 single point, 4 runs (168 atoms): 520 to 907 s each on 16 vCPUs (AMD EPYC, Intel Xeon)."]}